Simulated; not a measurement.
{"material": "amorphous SiO₂/largely crystalline HfO₂ with an oxide layer of 75% U and 25% B", "family": "dipole layers between amorphous silica and largely crystalline hafnia", "design": {"dopant": "U", "codopant": "B", "share": 25}, "added_cations_1e14_per_cm2": {"B": 1.81, "U": 5.44}, "method": "Learned potentials made this structure. NEP89 quenched the two films, and PET-MAD relaxed them, and then, with every mass set to 25 u, melted the middle of the stack at 5000 K, held it at 3200 K for 4.5 ps, cooled it to 1400 K in 9 ps and then to 100 K, and relaxed it. r²SCAN at 500 eV (PAW, Γ point, dipole correction) then relaxed it for up to 12 steps, towards 0.12 eV/Å. Atoms tagged 0 stayed where the potentials put them, and those tagged 2 moved as one body. The undoped stacks' and crystalline oxides' values were calculated beforehand in the DFT code, with the same PAW files. A threshold shift is the vacuum step of a blank, which is the same stack with a layer of HfO₂, less this stack's.", "check_against_measurements": "This method missed its check: for six elements, differences between mean shifts were 0.32 V off, where 0.25 was allowed and predicting no change gives 0.44. That supports a large change's direction, and not its size. The other quantities are unchecked. No measured shift was compared for B. No measured shift was compared for U.", "limits": "There is no silicon channel, gate metal or fixed charge, and the layer was put at the interface by hand. The potentials have no explicit long-range electrostatics. PET-MAD's energies favour large dipoles more than r²SCAN's do, so it probably exaggerates differences between layers. The slab's free faces can set its gap. The melt's height is fixed by an assumed volume for each oxide, which the added thickness mostly repeats.", "note": "This is one small glass. Its step scatters from glass to glass by 0.6 to 1.2 V, depending on the layer, so only the mean of many is a prediction. A state's shares are as the DFT code divides it among the atoms, and another division would give other shares.", "zero_of_the_shifts": "The blank only adds HfO₂ to HfO₂, which should shift nothing, yet its vacuum step lies 0.26 ± 0.05 V from that of the stack with no layer, for an unknown cause. So the zero of these shifts is unsure by about that much, and those from the blank were mostly more negative than the measured ones.", "threshold_shift_of_all_cells_V": {"mean": -0.336, "standard_error": 0.064, "cells": 117, "mean_from_the_stack_with_no_layer": -0.076}, "r2SCAN": {"vacuum_step_hafnia_less_silica_eV": -2.009, "slab_gap_eV": 1.581, "highest_filled_state_shares": {"O": 0.81, "Si": 0.02, "Hf": 0.0, "U": 0.17, "B": 0.0}, "lowest_empty_state_shares": {"O": 0.09, "Si": 0.0, "Hf": 0.0, "U": 0.9, "B": 0.0}, "threshold_shift_V": 0.954, "largest_force_left_eV_per_angstrom": 0.099, "dopants": {"B": {"effective_coordination_number": 2.99, "oxygen_bond_angstrom": 1.358, "share_of_its_oxygens_on_Si": 0.83, "share_of_its_oxygens_on_Hf": 0.17}, "U": {"effective_coordination_number": 4.04, "oxygen_bond_angstrom": 1.981, "share_of_its_oxygens_on_Si": 0.29, "share_of_its_oxygens_on_Hf": 0.38}}, "Si_O_Si_bridges": 40, "oxygens_on_one_Si": 16, "O_O_bonds": 0}, "structure_from_the_learned_potentials": {"cell_angstrom": [10.5, 10.5, 30.0], "elements": "O Si O O O Si Si Si Si O O Si O O Si O O Si O O O Si O O O O O Si Si Si O O O O O Si O Si O Si O O O Si Si O O O Si Si O O Si O Si O O O O O O Si O O Si O O O O O O Si Hf O O Hf O Hf O Hf O O Hf O Hf O O O O O Hf Hf Hf O O Hf O O O Hf O Hf O Hf O O O O Hf Hf Hf Hf O Hf O O O Hf O O O O O Hf O Hf O O O O Hf O O O O Hf O O O O O Hf O O O O O O O O O O U U O O O U O B O O O O O O O O U U U O B", "tags": "00010110100001111010110111100011010001011100000110011110100001100101011122221121112222111111222122112222111122111222211221212211111221112122221111111111111111111111111111111", "positions_angstrom": [[9.705, 2.914, 5.311], [5.353, 4.503, 6.722], [2.316, 9.972, 5.836], [6.524, 4.23, 10.841], [0.91, 6.389, 7.651], [9.412, 6.387, 11.956], [6.116, 2.846, 15.518], [0.956, 6.766, 6.052], [1.221, 8.345, 11.197], [6.154, 0.969, 7.917], [7.594, 1.298, 5.749], [10.492, 2.656, 8.461], [0.578, 3.699, 7.366], [7.858, 8.651, 10.252], [4.371, 2.055, 11.313], [1.59, 7.364, 9.963], [0.957, 9.843, 10.548], [9.18, 1.547, 6.088], [6.168, 10.403, 9.898], [6.654, 5.392, 6.342], [3.577, 1.278, 15.046], [8.599, 1.615, 12.647], [1.204, 1.643, 8.839], [10.141, 2.192, 12.378], [8.097, 0.377, 11.751], [3.755, 1.469, 12.685], [7.857, 4.069, 19.047], [7.882, 5.614, 7.348], [3.874, 9.891, 6.372], [2.011, 6.292, 8.837], [1.641, 3.448, 11.627], [6.191, 6.488, 9.727], [5.508, 2.968, 6.205], [3.081, 5.786, 11.942], [10.183, 0.298, 5.738], [0.75, 9.684, 6.301], [4.953, 0.424, 5.67], [7.652, 7.212, 9.633], [9.308, 1.839, 7.686], [2.738, 4.508, 11.066], [9.232, 0.164, 9.499], [4.043, 3.591, 10.992], [0.666, 5.363, 5.229], [6.073, 1.426, 6.352], [3.725, 6.947, 6.534], [9.153, 5.271, 6.503], [5.13, 4.514, 8.343], [2.218, 4.873, 9.552], [0.605, 10.238, 16.604], [10.303, 4.247, 6.044], [4.221, 5.457, 6.077], [10.005, 3.277, 9.888], [0.393, 0.102, 9.236], [5.977, 2.013, 11.422], [6.302, 4.891, 9.422], [3.804, 10.355, 7.936], [0.735, 8.72, 16.081], [2.442, 7.147, 5.598], [4.506, 8.368, 6.297], [0.769, 9.697, 7.934], [0.193, 8.203, 5.835], [7.782, 10.252, 10.263], [6.064, 10.045, 14.542], [7.91, 7.113, 7.998], [4.909, 0.551, 8.886], [10.413, 7.678, 11.923], [7.689, 4.542, 8.569], [3.962, 1.268, 9.958], [3.37, 6.848, 8.131], [2.386, 8.504, 12.288], [7.859, 3.022, 12.304], [0.044, 3.493, 11.414], [0.836, 6.526, 24.332], [0.828, 2.523, 22.764], [0.836, 5.049, 22.948], [4.334, 1.272, 24.345], [9.745, 8.807, 21.065], [2.724, 10.138, 19.208], [2.586, 5.375, 24.765], [0.654, 2.648, 20.617], [8.147, 8.469, 15.302], [7.061, 6.324, 16.871], [6.084, 3.935, 23.238], [6.086, 0.123, 24.771], [0.833, 1.268, 24.344], [7.832, 10.302, 22.95], [6.349, 1.575, 19.817], [6.293, 6.588, 20.53], [0.936, 8.946, 19.021], [0.758, 3.885, 19.091], [5.174, 7.426, 17.368], [4.436, 2.497, 20.547], [7.835, 6.524, 24.335], [4.331, 7.772, 22.757], [0.834, 10.304, 22.943], [3.415, 1.992, 16.909], [2.583, 2.565, 24.719], [7.83, 2.525, 22.759], [5.846, 5.777, 13.471], [7.758, 7.86, 20.639], [6.087, 7.814, 24.712], [7.834, 1.273, 24.343], [4.335, 10.3, 22.956], [2.584, 3.933, 23.243], [9.028, 6.59, 19.513], [4.327, 6.128, 18.824], [9.285, 1.49, 20.208], [2.66, 6.256, 20.819], [6.084, 9.186, 23.24], [9.584, 9.189, 23.229], [5.829, 10.211, 19.245], [2.617, 4.943, 19.154], [1.1, 6.402, 18.853], [4.335, 6.519, 24.34], [2.578, 7.817, 24.71], [9.577, 2.569, 24.721], [7.83, 7.774, 22.75], [9.817, 10.227, 19.453], [2.577, 3.525, 21.077], [9.586, 5.38, 24.762], [4.334, 5.048, 22.949], [3.576, 3.109, 18.809], [9.585, 7.82, 24.7], [4.45, 7.313, 20.629], [4.331, 2.521, 22.759], [2.583, 9.186, 23.235], [5.112, 8.058, 12.248], [9.551, 3.824, 21.189], [5.201, 7.259, 15.38], [1.206, 0.83, 19.972], [1.051, 7.597, 20.549], [9.586, 0.125, 24.76], [6.085, 5.373, 24.763], [9.526, 3.614, 17.003], [2.466, 5.256, 17.068], [7.76, 2.848, 20.59], [2.58, 0.123, 24.763], [4.294, 0.515, 18.003], [7.834, 5.052, 22.947], [0.837, 7.774, 22.746], [6.081, 2.566, 24.714], [9.583, 3.937, 23.244], [4.025, 0.582, 20.468], [0.439, 0.665, 15.256], [2.563, 6.715, 14.491], [8.497, 6.443, 13.298], [1.619, 2.832, 16.198], [4.355, 8.67, 19.132], [6.882, 1.546, 16.276], [6.028, 9.073, 21.085], [2.561, 8.856, 21.03], [3.216, 7.932, 16.936], [7.47, 10.171, 15.71], [3.87, 7.305, 13.268], [5.477, 2.34, 14.091], [6.246, 9.154, 17.448], [7.156, 4.04, 15.25], [0.052, 2.591, 15.04], [7.885, 9.519, 19.41], [4.272, 1.661, 13.96], [5.984, 3.706, 21.174], [1.884, 0.332, 17.387], [8.657, 6.32, 10.519], [8.642, 1.3, 14.226], [10.297, 4.262, 14.499], [4.904, 3.237, 16.489], [10.187, 6.17, 16.593], [10.17, 4.955, 11.941], [1.571, 6.921, 16.612], [9.373, 5.058, 18.218], [7.041, 6.17, 14.857], [9.677, 10.448, 17.398], [6.756, 3.103, 11.532]]}, "structure_after_r2SCAN": {"cell_angstrom": [10.5, 10.5, 30.0], "elements": "O Si O O O Si Si Si Si O O Si O O Si O O Si O O O Si O O O O O Si Si Si O O O O O Si O Si O Si O O O Si Si O O O Si Si O O Si O Si O O O O O O Si O O Si O O O O O O Si Hf O O Hf O Hf O Hf O O Hf O Hf O O O O O Hf Hf Hf O O Hf O O O Hf O Hf O Hf O O O O Hf Hf Hf Hf O Hf O O O Hf O O O O O Hf O Hf O O O O Hf O O O O Hf O O O O O Hf O O O O O O O O O O U U O O O U O B O O O O O O O O U U U O B", "tags": "00010110100001111010110111100011010001011100000110011110100001100101011122221121112222111111222122112222111122111222211221212211111221112122221111111111111111111111111111111", "positions_angstrom": [[9.705, 2.914, 5.311], [5.353, 4.503, 6.722], [2.316, 9.972, 5.836], [6.502, 4.324, 10.86], [0.91, 6.389, 7.651], [9.376, 6.393, 11.914], [6.136, 2.798, 15.454], [0.956, 6.766, 6.052], [1.173, 8.342, 11.176], [6.154, 0.969, 7.917], [7.594, 1.298, 5.749], [10.492, 2.656, 8.461], [0.578, 3.699, 7.366], [7.852, 8.659, 10.263], [4.406, 2.064, 11.258], [1.55, 7.342, 9.968], [0.907, 9.835, 10.545], [9.18, 1.547, 6.088], [6.136, 10.381, 9.897], [6.654, 5.392, 6.342], [3.724, 1.092, 14.951], [8.541, 1.643, 12.626], [1.204, 1.643, 8.839], [10.098, 2.23, 12.401], [8.075, 0.41, 11.721], [3.848, 1.39, 12.61], [7.82, 3.961, 18.802], [7.882, 5.614, 7.348], [3.874, 9.891, 6.372], [2.011, 6.292, 8.837], [1.606, 3.44, 11.607], [6.174, 6.521, 9.702], [5.508, 2.968, 6.205], [3.025, 5.778, 11.903], [10.183, 0.298, 5.738], [0.75, 9.684, 6.301], [4.953, 0.424, 5.67], [7.638, 7.234, 9.612], [9.308, 1.839, 7.686], [2.709, 4.48, 11.034], [9.206, 0.17, 9.477], [4.034, 3.602, 11.049], [0.666, 5.363, 5.229], [6.073, 1.426, 6.352], [3.725, 6.947, 6.534], [9.153, 5.271, 6.503], [5.13, 4.514, 8.343], [2.215, 4.856, 9.528], [0.525, 10.165, 16.37], [10.303, 4.247, 6.044], [4.221, 5.457, 6.077], [9.981, 3.27, 9.888], [0.372, 0.104, 9.221], [6.013, 2.063, 11.286], [6.299, 4.92, 9.406], [3.804, 10.355, 7.936], [0.607, 8.638, 15.849], [2.442, 7.147, 5.598], [4.506, 8.368, 6.297], [0.769, 9.697, 7.934], [0.193, 8.203, 5.835], [7.761, 10.258, 10.241], [6.175, 10.069, 14.384], [7.91, 7.113, 7.998], [4.909, 0.551, 8.886], [10.379, 7.676, 11.939], [7.689, 4.542, 8.569], [3.954, 1.322, 9.905], [3.37, 6.848, 8.131], [2.367, 8.492, 12.25], [7.833, 3.067, 12.292], [0.013, 3.51, 11.404], [0.717, 6.397, 24.128], [0.709, 2.395, 22.56], [0.717, 4.92, 22.744], [4.215, 1.143, 24.14], [9.636, 8.773, 20.89], [2.605, 9.992, 19.026], [2.467, 5.247, 24.56], [0.543, 2.482, 20.446], [7.986, 8.341, 15.241], [6.802, 6.288, 16.812], [5.964, 3.807, 23.034], [5.967, -0.005, 24.566], [0.713, 1.14, 24.139], [7.713, 10.174, 22.745], [6.241, 1.459, 19.65], [6.164, 6.513, 20.262], [0.789, 8.785, 18.809], [0.682, 3.72, 18.905], [5.042, 7.383, 17.226], [4.327, 2.363, 20.366], [7.716, 6.396, 24.13], [4.212, 7.644, 22.552], [0.715, 10.175, 22.738], [3.413, 1.867, 16.748], [2.464, 2.437, 24.514], [7.71, 2.397, 22.554], [5.699, 5.592, 13.504], [7.665, 7.726, 20.443], [5.968, 7.686, 24.508], [7.714, 1.145, 24.138], [4.216, 10.172, 22.751], [2.465, 3.805, 23.038], [9.11, 6.46, 19.62], [4.167, 6.029, 18.64], [9.168, 1.376, 20.008], [2.492, 6.128, 20.612], [5.965, 9.058, 23.036], [9.464, 9.061, 23.024], [5.728, 10.097, 19.1], [2.534, 4.818, 18.959], [0.959, 6.233, 18.616], [4.216, 6.391, 24.135], [2.459, 7.689, 24.505], [9.458, 2.441, 24.516], [7.711, 7.646, 22.545], [9.706, 10.11, 19.256], [2.464, 3.393, 20.873], [9.466, 5.252, 24.558], [4.214, 4.92, 22.745], [3.505, 3.007, 18.626], [9.466, 7.692, 24.495], [4.295, 7.197, 20.445], [4.212, 2.393, 22.555], [2.464, 9.058, 23.03], [5.107, 7.98, 12.312], [9.448, 3.704, 20.963], [5.13, 7.294, 15.212], [1.076, 0.676, 19.78], [0.85, 7.445, 20.34], [9.466, -0.003, 24.556], [5.965, 5.245, 24.558], [9.551, 3.505, 16.855], [2.306, 5.171, 16.833], [7.646, 2.746, 20.381], [2.46, -0.005, 24.559], [4.19, 0.393, 17.87], [7.715, 4.924, 22.742], [0.717, 7.646, 22.541], [5.962, 2.438, 24.509], [9.463, 3.809, 23.039], [3.896, 0.459, 20.293], [0.403, 0.619, 15.051], [2.382, 6.633, 14.403], [8.379, 6.431, 13.213], [1.638, 2.711, 16.047], [4.254, 8.555, 18.954], [6.858, 1.492, 16.241], [5.919, 8.965, 20.905], [2.42, 8.707, 20.815], [3.036, 7.85, 16.803], [7.464, 10.115, 15.659], [3.78, 7.245, 13.232], [5.56, 2.286, 14.003], [6.116, 9.123, 17.269], [7.151, 4.039, 15.232], [0.029, 2.585, 14.943], [7.789, 9.37, 19.192], [4.39, 1.553, 13.87], [5.88, 3.6, 20.964], [1.79, 0.204, 17.205], [8.656, 6.329, 10.473], [8.572, 1.327, 14.205], [10.499, 4.295, 14.45], [4.862, 3.171, 16.352], [9.937, 6.108, 16.517], [10.136, 4.966, 11.939], [1.411, 6.828, 16.405], [9.426, 4.927, 18.162], [6.956, 6.15, 14.777], [9.589, 10.363, 17.172], [6.754, 3.168, 11.485]]}, "run_times": ["melt and quench of 2 cells with the learned potential PET-MAD, 64 runs (173 atoms): 2,401 to 6,276 s each on 4 vCPUs (AMD EPYC, Intel Xeon).", "r²SCAN relaxation, 126 runs (173 atoms): 574 to 7,458 s each on 16 vCPUs (AMD EPYC, Intel Xeon).", "HSE06 single point, 4 runs (173 atoms): 693 to 2,666 s each on 16 vCPUs (AMD EPYC, Intel Xeon)."]}